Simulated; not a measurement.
{"formula": "Cs2GeO2", "space_group": "P-1", "property": "Bader charges", "method": {"name": "r²SCAN+rVV10, with Bader's analysis of the density", "program": "our DFT code", "known_error": "In our tests on over 100 crystals, our DFT code's and VASP's mean charges of an element differed by 0.01 e in the median, and by about 0.3 e at most, in perchlorates, where our DFT code's match a calculation with all the electrons."}, "notes": ["A Bader charge is not an oxidation state: in a salt it's usually smaller, and in an alloy it also counts how the atoms share the space.", "Our own script averages the atoms' charges, and gives any maximum of the density on a bond between two like atoms of a non-metal or metalloid to those atoms.", "The remaining notes are on the crystal's structure and ground state.", "The gap in r²SCAN+rVV10 is typically 20 to 30% too narrow, by our tests."], "values": {"mean_charges_e": {"Cs": 0.8, "Ge": 1.13, "O": -1.37}, "mean_basin_volumes_Å3": {"Cs": 34.5, "Ge": 23.7, "O": 16.5}}, "structure": {"cell": {"a": 7.332, "b": 7.579, "c": 10.781, "alpha": 74.23, "beta": 72.77, "gamma": 62.87}, "sites": [["Cs", "2i", 0.0242, 0.0293, 0.2226], ["Cs", "2i", 0.0345, 0.5861, 0.1295], ["Cs", "2i", 0.4704, 0.4841, 0.8143], ["Cs", "2i", 0.493, 0.7688, 0.4674], ["Ge", "2i", -0.0177, 0.6726, 0.5405], ["Ge", "2i", 0.4392, 0.9538, 0.9031], ["O", "2i", 0.1269, 0.5344, 0.3923], ["O", "2i", 0.1811, 0.5931, 0.6335], ["O", "2i", 0.2919, 0.807, 0.9855], ["O", "2i", 0.3305, 0.1642, 0.0087]], "relaxed_in": "r²SCAN+rVV10", "starting_structure": "a calculated one from the Open Quantum Materials Database"}, "ground_state": {"method": "r²SCAN+rVV10", "program": "our DFT code", "energy_above_hull_meV_per_atom": 64, "magnetic_order": "none"}, "run_times": {"this_property": ["Our DFT code, r²SCAN+rVV10 single point with Bader charges (20 atoms, 90 k-points): 30 s on 16 vCPUs (Intel Xeon)."]}}